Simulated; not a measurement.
{"formula": "CsPaSe2", "space_group": "P2_1/m", "property": "relaxed structure and formation energy", "method": {"name": "r²SCAN+rVV10", "program": "dft", "known_error": "On compounds of Pa to Cm in our tests, with or without rVV10, it missed over 50 measured formation enthalpies by 0.07 to 0.08 eV per atom and 147 volumes by 2.2% on average. Its competing phases and elements may have used any of our builds. Put on one zero, their energies agreed within 0.13 meV per atom in nine of ten, but about one magnetic run in fifty ended in another state."}, "notes": ["A learned potential took the relaxation's first steps, and DFT finished it. No distortion of lower symmetry was looked for, except any that an order of spins or orbitals brings, so the crystal may be unstable against one.", "The values with spin–orbit coupling rest on a further run, with no atom moved and the spins started along c. All the others leave it out. With Pa to Cm we haven't tested the coupling's effect on the formation energy against measurement, and it can differ much between functionals and between programs.", "The hull is built from a list of measured and predicted phases of these elements, in the same method. Most of those were relaxed by a learned potential and then loosely by DFT, which in a few left the potential's cell as it was.", "In our tests the cohesive energies of Th to Cm missed by up to 1 eV per atom.", "The states at the Fermi level are averaged over about 0.1 eV.", "A label such as Se1 counts that element's sites, in the structure's order.", "The formation energy is relative to bcc Cs, tetragonal Pa and trigonal Se.", "Our list of phases has no other structure of this formula, so none was compared.", "Few compounds of Pa have been made, so a missing competing phase is likelier than usual.", "A partly filled 5f shell has several states in r²SCAN, and a calculation can end in one that is up to 0.1 eV per atom above the lowest, with another gap and another ranking of the magnetic orders. An order of the 5f electrons can distort a crystal far more here than it really does: in our tests it strained a cubic one by 3.5%.", "The moments on protactinium are the spins alone, without the orbital moment, which opposes the spin and is usually as large or larger. The real moments on protactinium, and their order, may be quite different, or they may vanish.", "Protactinium has no stable isotope, so this crystal is radioactive.", "r²SCAN puts the filled 5f levels of protactinium too high and the empty ones too low, which can close a gap, and then makes its magnetic order unreliable.", "r²SCAN+rVV10 can give a metal moments that are too large, or that the real one lacks, and can choose the wrong order."], "caution": "Some of these results are doubtful; see the notes after them.", "structure": {"cell": {"a": 7.127, "b": 4.095, "c": 8.803, "beta": 90.4}, "sites": [["Cs", "2e", 0.2346, 0.25, 0.4903], ["Pa", "2e", 0.2783, 0.25, 0.9956], ["Se", "2e", 0.5874, 0.25, 0.2159], ["Se", "2e", 0.9187, 0.25, 0.8233]], "relaxed_in": "r²SCAN+rVV10", "before_relaxation": {"source": "a calculated one, made by putting other elements into a structure from the Materials Project or the Crystallography Open Database and relaxing it with the learned potential PET-OMat", "space_group": "P-3m1", "cell": {"a": 4.18, "c": 8.794}, "sites": [["Cs", "1a", 0, 0, 0], ["Pa", "1b", 0, 0, 0.5], ["Se", "2d", "1/3", "2/3", 0.3082]]}}, "values": {"formation_energy_eV_per_atom": -1.505, "energy_above_hull_meV_per_atom": 55, "cohesive_energy_eV_per_atom": 4.77, "band_gap_eV": 0.0, "states_at_fermi_level_per_eV_per_atom": 0.5, "unenhanced_sommerfeld_coefficient_mJ_per_K2_per_mol_of_atoms": 1.17, "density_g_per_cm3": 6.75, "volume_Å3_per_atom": 32.11, "magnetic_order": "ferromagnetic", "kind_of_order_is_decided_in_this_method": false, "net_moment_μB_per_formula_unit": 2.0, "formation_energy_with_spin_orbit_eV_per_atom": -1.503, "band_gap_with_spin_orbit_eV": 0.0, "states_at_fermi_level_with_spin_orbit_per_eV_per_atom": 0.55, "dimensions_of_bonding": 3, "is_polar": false, "nearest_neighbours_Å": {"Pa–Se": 2.93, "Cs–Se": 3.5}, "neighbours": {"Cs": "6 Se at 3.50 to 3.71 Å", "Pa": "6 Se (3 at 2.93, 2 at 2.96 and 1 at 2.97 Å) and 2 Pa at 3.77 Å [PaSe₆ octahedron, angles 82 to 100°]", "Se1": "3 Pa at 2.93 Å and 3 Cs (1 at 3.50 and 2 at 3.53 Å)", "Se2": "3 Pa (2 at 2.96 and 1 at 2.97 Å) and 3 Cs (2 at 3.60 and 1 at 3.71 Å)"}, "shortest_distances_of_other_pairs_Å": {"Cs–Cs": 3.93}, "lowest_mixture_of_other_formulas": [{"formula": "Cs2PaSe3", "space_group": "C2/m", "share_of_atoms": 0.6, "formation_energy_eV_per_atom": -1.623, "structure_is_by_analogy": true}, {"formula": "CsPa3Se4", "space_group": "P6_3/mmc", "share_of_atoms": 0.4, "formation_energy_eV_per_atom": -1.463, "structure_is_by_analogy": true}], "energy_above_that_mixture_meV_per_atom": 55}, "notes_on_the_results": {"notes": ["The crystal's relaxation began in space group P-3m1 with 4 atoms in the primitive cell, and didn't keep that symmetry.", "Through its 6 Se, Pa shares edges with 6 Pa. That count leaves out Cs.", "The magnetic order is undecided, since an order that lay near or below parallel spins in rougher runs has no final run on this structure."]}, "run_times": {"relaxation_and_ground_state": ["r²SCAN+rVV10 single point, 2 runs (4 atoms, spin-polarised): 20 s (72 k-points) and 90 s (196 k-points, light settings) on 4 vCPUs.", "r²SCAN+rVV10 relaxation, 6 runs (spin-polarised): from 6 s (4 atoms, 405 k-points, 4 steps) to 2.2 min (16 atoms, 72 k-points, 9 steps) on 16 vCPUs, summing to 4.5 min.", "r²SCAN+rVV10 single point, 7 runs (4 atoms, light settings): from 8 s (450 k-points) to 23 s (450 k-points, spin-polarised) on 4 vCPUs (Intel Xeon), summing to 93 s.", "r²SCAN+rVV10 single point, 12 runs (spin-polarised): from 7 s (8 atoms, 225 k-points, light settings) to 90 s (16 atoms, 180 k-points) on 16 vCPUs, summing to 4.8 min.", "r²SCAN+rVV10 single point with band energies, 2 runs (8 atoms, 320 k-points, spin-polarised): 17 s (bands at 5 k-points) and 24 s (bands at 226 k-points) on 16 vCPUs (AMD EPYC).", "r²SCAN+rVV10 single point with density of states (8 atoms, 72 k-points, 576-point k-mesh for the density of states, spin-polarised): 23 s on 16 vCPUs (Intel Xeon).", "r²SCAN+rVV10+SOC single point with density of states (8 atoms, 72 k-points, 576-point k-mesh for the density of states): 32 s on 16 vCPUs (AMD EPYC).", "Together these used 3.1 vCPU-hours."]}}